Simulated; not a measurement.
{"material": "La₀.₅Bi₀.₅LuO₃/PbHfO₃ on PbHfO₃(001)", "family": "junctions of perovskite oxides", "design": {"substrate": "PbHfO3", "face": "001", "first": "La0.5Bi0.5LuO3", "second": "PbHfO3"}, "junction": "La₀.₅Bi₀.₅LuO₃/PbHfO₃ on PbHfO₃(001)", "structure": "perovskite", "substrate": "PbHfO₃", "face": "(001)", "method": {"program": "dft", "version": "0.2.0 for most permittivities and relaxations of superlattices", "settings": "PAW at 520 eV. Each layer is relaxed in r²SCAN as a strained bulk crystal. Its band edges are those of a dielectric-dependent hybrid, which is PBE0 with its share of exact exchange set once to the inverse of the layer's electronic permittivity in r²SCAN. r²SCAN adds the shifts from a finer k-mesh and from spin–orbit coupling. The potentials at the atoms of an r²SCAN superlattice line up the two layers, whose middles are held while the interfaces relax, and the barriers are the mean of its two interfaces'."}, "check_against_measurements": {"summary": "The barrier for holes was compared with five measured junctions (Schafranek et al., 2011; Treske et al., 2015; Baniecki et al., 2017; Kim et al., 2019; Hoffmann et al., 2026), which are too few for a verdict. Two of the five are photoemission values that their authors think 0.3 and 0.4 eV too small, and two more junctions were left out since laboratories disagree. Its mean error was 0.58 eV in a value, more than the measured values' mean size of 0.34 eV, and 0.43 eV in a change between two junctions, which beats predicting no change (0.73 eV) only through one of the five. Two barriers calculated as 1.1 eV were measured as 0.16 and 0.30 eV, and one calculated as −0.54 eV as 0.15 eV. HSE06, which hadn't been chosen beforehand, did better on the same five, with 0.37 eV in a value and 0.16 eV in a change. The barrier for electrons did worse than predicting no change, with a mean error of 1.2 eV on six junctions, whose values were derived from valence offsets and gaps, or from tunnelling fits that their authors call underestimates (Kim et al., 2017 and 2019; Cho et al., 2021). Alloys and the gaps are unchecked.", "properties": {"barrier for holes": {"bar": "missed, with too few cases, an error in a change of 0.43 eV, against a bar of 0.35 and 0.73 for predicting no change, and an error in a value of 0.58 eV, against a bar of 0.17", "least_change_taken_as_resolved": "0.75 eV"}}, "failed": {"barrier for electrons": "an error in a change of 0.83 eV, against a bar of 0.13 and 0.27 for predicting no change"}}, "warnings": "An alloy is one small ordered cell, the interfaces are undoped, and the atoms don't vibrate. Whether a layer could be grown, or would relax its strain, separate or take another structure, is untested. Each bulk layer keeps a centre of inversion, so a ferroelectric is calculated unpolarised. The superlattice's free planes can polarise. In five junctions with a titanate, barring their moves in the plane changed the r²SCAN line-up by up to 0.05 eV. Relaxed in the DFT code's r²SCAN, eleven alloys' lattice constants lay from 0.1% below to 0.8% above the interpolated ones, so an alloy's strains can be out by that much. Two B cations in equal amounts are in rock-salt order, whose gap may be far from a random alloy's. The layers share an AO plane at one interface and a BO₂ plane at the other, and the barriers are the mean of the two. Those planes leave no charge even where the cations' valences differ, so any electron gas is left out.", "definitions": "The barrier for electrons is the second layer's conduction edge less the first's, and that for holes is the first's valence edge less the second's. Of the four methods, the last is the result, and the only one that the check against measurements speaks of. The substrate only sets the lattice in the plane. Strain is positive under tension, against a lattice that in an alloy is interpolated linearly between calculated ones.", "barriers_from_the_first_layer_into_the_second_eV": {"r²SCAN": {"electrons": -0.749, "holes": 0.321}, "HSE06": {"electrons": -0.846, "holes": 0.22}, "dielectric-dependent hybrid": {"electrons": -0.934, "holes": 0.083}, "that hybrid with spin–orbit coupling": {"electrons": -0.59, "holes": 0.134}}, "calculated_alignment": "staggered (type II)", "layers": [{"material": "La₀.₅Bi₀.₅LuO₃", "is_an_ordered_model_of_an_alloy": true, "strains_along_the_cell_vectors_in_the_plane_percent": [-1.44, -1.44], "principal_strains_in_the_plane_percent": [-1.44, -1.44], "strain_along_the_growth_percent": 1.48, "mean_bonds_A": {"Lu–O": 2.21}, "mean_B_O_B_angles_degrees": {"in the plane": 139.5, "across the plane": 141.0}, "electronic_permittivity_r2scan": 4.93, "share_of_exact_exchange": 0.203, "orbitals_of_the_edges_r2scan": {"valence": {"O 2p": 0.769, "Lu 4f": 0.074, "La 4f": 0.006, "Bi 6s": 0.134, "Bi 6p": 0.005}, "conduction": {"O 2s": 0.068, "O 2p": 0.178, "Lu 5d": 0.175, "La 5d": 0.016, "La 4f": 0.026, "Bi 6s": 0.011, "Bi 6p": 0.515}}, "gap_eV": {"r²SCAN": 3.552, "HSE06": 4.322, "dielectric-dependent hybrid": 4.694, "that hybrid with spin–orbit coupling": 3.94}, "structure_before_relaxing_A": {"symbols": ["O", "O", "O", "O", "O", "O", "O", "O", "O", "O", "O", "O", "Lu", "Lu", "Lu", "Lu", "La", "Bi", "La", "Bi"], "cell": [[5.814, 0.0, 0.0], [0.0, 5.814, 0.0], [0.0, 0.0, 8.415972]], "positions": [[1.30815, 1.59885, -0.210385], [4.21515, 1.30815, 0.210385], [1.59885, 4.50585, -0.210385], [4.50585, 4.21515, 0.210385], [0.290719, 0.0, 2.103993], [2.616281, 2.907, 2.103993], [1.30815, 1.59885, 4.418371], [4.21515, 1.30815, 3.997601], [1.59885, 4.50585, 4.418371], [4.50585, 4.21515, 3.997601], [-0.290719, 0.0, 6.311979], [3.197719, 2.907, 6.311979], [0.0, 0.0, 0.0], [2.907, 2.907, 0.0], [0.0, 0.0, 4.207986], [2.907, 2.907, 4.207986], [2.907, 0.0, 2.103993], [0.0, 2.907, 2.103993], [2.907, 0.0, 6.311979], [0.0, 2.907, 6.311979]]}, "structure_after_relaxing_A": {"symbols": ["O", "O", "O", "O", "O", "O", "O", "O", "O", "O", "O", "O", "Lu", "Lu", "Lu", "Lu", "La", "Bi", "La", "Bi"], "cell": [[5.814, 0.0, 0.0], [0.0, 5.814, 0.0], [0.0, 0.0, 8.46684]], "positions": [[1.100758, 1.807043, 7.841919], [3.948005, 1.060655, 0.435329], [1.865995, 4.753345, 8.031511], [4.713242, 4.006957, 0.624922], [0.661427, 0.231857, 2.11671], [2.145017, 3.143782, 2.11671], [1.100758, 1.807043, 4.858342], [3.948005, 1.060655, 3.798091], [1.865995, 4.753345, 4.668749], [4.713242, 4.006957, 3.608498], [5.152573, -0.231857, 6.35013], [3.668983, 2.670218, 6.35013], [0.0, 0.0, 0.0], [2.907, 2.907, -0.0], [0.0, 0.0, 4.23342], [2.907, 2.907, 4.23342], [2.948824, -0.244908, 2.11671], [-0.078581, 2.728372, 2.11671], [2.865176, 0.244908, 6.35013], [0.078581, 3.085628, 6.35013]]}}, {"material": "PbHfO₃", "is_an_ordered_model_of_an_alloy": false, "strains_along_the_cell_vectors_in_the_plane_percent": [0.0, 0.0], "principal_strains_in_the_plane_percent": [0.0, 0.0], "strain_along_the_growth_percent": -0.1, "mean_bonds_A": {"Hf–O": 2.089}, "mean_B_O_B_angles_degrees": {"in the plane": 159.4, "across the plane": 159.1}, "electronic_permittivity_r2scan": 5.77, "share_of_exact_exchange": 0.173, "orbitals_of_the_edges_r2scan": {"valence": {"O 2p": 0.765, "Pb 6s": 0.226}, "conduction": {"O 2s": 0.151, "O 2p": 0.065, "Hf 5s": 0.009, "Hf 6s": 0.007, "Hf 5d": 0.074, "Pb 6p": 0.692}}, "gap_eV": {"r²SCAN": 3.124, "HSE06": 3.696, "dielectric-dependent hybrid": 3.843, "that hybrid with spin–orbit coupling": 3.484}, "structure_before_relaxing_A": {"symbols": ["O", "O", "O", "O", "O", "O", "O", "O", "O", "O", "O", "O", "Hf", "Hf", "Hf", "Hf", "Pb", "Pb", "Pb", "Pb"], "cell": [[5.814, 0.0, 0.0], [0.0, 5.814, 0.0], [0.0, 0.0, 8.222]], "positions": [[1.30815, 1.59885, -0.205556], [4.21515, 1.30815, 0.205556], [1.59885, 4.50585, -0.205556], [4.50585, 4.21515, 0.205556], [0.290692, 0.0, 2.0555], [2.616308, 2.907, 2.0555], [1.30815, 1.59885, 4.316556], [4.21515, 1.30815, 3.905444], [1.59885, 4.50585, 4.316556], [4.50585, 4.21515, 3.905444], [-0.290692, 0.0, 6.1665], [3.197692, 2.907, 6.1665], [0.0, 0.0, 0.0], [2.907, 2.907, 0.0], [0.0, 0.0, 4.111], [2.907, 2.907, 4.111], [2.907, 0.0, 2.0555], [0.0, 2.907, 2.0555], [2.907, 0.0, 6.1665], [0.0, 2.907, 6.1665]]}, "structure_after_relaxing_A": {"symbols": ["O", "O", "O", "O", "O", "O", "O", "O", "O", "O", "O", "O", "Hf", "Hf", "Hf", "Hf", "Pb", "Pb", "Pb", "Pb"], "cell": [[5.814, 0.0, 0.0], [0.0, 5.814, 0.0], [0.0, 0.0, 8.213996]], "positions": [[1.283316, 1.622323, 7.927614], [4.190316, 1.284677, 0.286381], [1.623684, 4.529323, 7.927614], [4.530684, 4.191677, 0.286381], [0.377226, 0.03562, 2.053499], [2.529774, 2.94262, 2.053499], [1.283316, 1.622323, 4.393379], [4.190316, 1.284677, 3.820616], [1.623684, 4.529323, 4.393379], [4.530684, 4.191677, 3.820616], [5.436774, -0.03562, 6.160497], [3.284226, 2.87138, 6.160497], [0.0, -0.0, 0.0], [2.907, 2.907, 0.0], [0.0, -0.0, 4.106998], [2.907, 2.907, 4.106998], [2.946276, -0.061024, 2.053499], [-0.039276, 2.845976, 2.053499], [2.867724, 0.061024, 6.160497], [0.039276, 2.968024, 6.160497]]}}], "superlattice": {"thicknesses_A": {"La₀.₅Bi₀.₅LuO₃": 23.3, "PbHfO₃": 26.7}, "atoms_held": [1, 3, 6, 8, 11, 14, 17, 20, 23, 26, 29, 31, 34, 36, 39, 42, 45, 48, 51, 53, 56, 59, 63, 66, 70, 73, 76, 79, 82, 85, 89, 92, 95, 98, 102, 105, 108, 111, 115, 118], "structure_before_relaxing_A": {"symbols": ["O", "O", "O", "O", "O", "O", "O", "O", "O", "O", "O", "O", "O", "O", "O", "O", "O", "O", "O", "O", "O", "O", "O", "O", "O", "O", "O", "O", "O", "O", "O", "O", "O", "Lu", "Lu", "Lu", "Lu", "Lu", "Lu", "Lu", "Lu", "Lu", "Lu", "Lu", "La", "La", "La", "Bi", "Bi", "Bi", "La", "La", "Bi", "Bi", "Bi", "O", "O", "O", "O", "O", "O", "O", "O", "O", "O", "O", "O", "O", "O", "O", "O", "O", "O", "O", "O", "O", "O", "O", "O", "O", "O", "O", "O", "O", "O", "O", "O", "O", "O", "O", "O", "O", "O", "O", "Hf", "Hf", "Hf", "Hf", "Hf", "Hf", "Hf", "Hf", "Hf", "Hf", "Hf", "Hf", "Hf", "Pb", "Pb", "Pb", "Pb", "Pb", "Pb", "Pb", "Pb", "Pb", "Pb", "Pb", "Pb", "Pb"], "cell": [[5.814, 0.0, 0.0], [0.0, 5.814, 0.0], [0.0, 0.0, 49.979297]], "positions": [[1.100758, 1.807043, 49.354376], [1.100758, 1.807043, 7.841919], [1.100758, 1.807043, 16.308759], [3.948005, 1.060655, 8.902169], [3.948005, 1.060655, 17.369009], [1.865995, 4.753345, 49.543968], [1.865995, 4.753345, 8.031511], [1.865995, 4.753345, 16.498351], [4.713242, 4.006957, 9.091762], [4.713242, 4.006957, 17.558602], [0.661427, 0.231857, 2.11671], [0.661427, 0.231857, 10.58355], [0.661427, 0.231857, 19.05039], [2.145017, 3.143782, 2.11671], [2.145017, 3.143782, 10.58355], [2.145017, 3.143782, 19.05039], [1.100758, 1.807043, 4.858342], [1.100758, 1.807043, 13.325182], [1.100758, 1.807043, 21.792022], [3.948005, 1.060655, 3.798091], [3.948005, 1.060655, 12.264931], [3.948005, 1.060655, 20.731771], [1.865995, 4.753345, 4.668749], [1.865995, 4.753345, 13.135589], [1.865995, 4.753345, 21.602429], [4.713242, 4.006957, 3.608498], [4.713242, 4.006957, 12.075338], [4.713242, 4.006957, 20.542178], [5.152573, 5.582143, 6.35013], [5.152573, 5.582143, 14.81697], [3.668983, 2.670218, 6.35013], [3.668983, 2.670218, 14.81697], [3.668983, 2.670218, 23.28381], [0.0, 0.0, -0.0], [0.0, 0.0, 8.46684], [0.0, 0.0, 16.93368], [2.907, 2.907, 8.46684], [2.907, 2.907, 16.93368], [0.0, 0.0, 4.23342], [0.0, 0.0, 12.70026], [0.0, 0.0, 21.1671], [2.907, 2.907, 4.23342], [2.907, 2.907, 12.70026], [2.907, 2.907, 21.1671], [2.948824, 5.569092, 2.11671], [2.948824, 5.569092, 10.58355], [2.948824, 5.569092, 19.05039], [5.735419, 2.728372, 2.11671], [5.735419, 2.728372, 10.58355], [5.735419, 2.728372, 19.05039], [2.865176, 0.244908, 6.35013], [2.865176, 0.244908, 14.81697], [0.078581, 3.085628, 6.35013], [0.078581, 3.085628, 14.81697], [0.078581, 3.085628, 23.28381], [1.283316, 1.622323, 25.050927], [1.283316, 1.622323, 33.264923], [1.283316, 1.622323, 41.478919], [4.190316, 1.284677, 25.62369], [4.190316, 1.284677, 33.837686], [4.190316, 1.284677, 42.051682], [4.190316, 1.284677, 0.286381], [1.623684, 4.529323, 25.050927], [1.623684, 4.529323, 33.264923], [1.623684, 4.529323, 41.478919], [4.530684, 4.191677, 25.62369], [4.530684, 4.191677, 33.837686], [4.530684, 4.191677, 42.051682], [4.530684, 4.191677, 0.286381], [0.377226, 0.03562, 27.390808], [0.377226, 0.03562, 35.604804], [0.377226, 0.03562, 43.8188], [2.529774, 2.94262, 27.390808], [2.529774, 2.94262, 35.604804], [2.529774, 2.94262, 43.8188], [1.283316, 1.622323, 29.730688], [1.283316, 1.622323, 37.944684], [1.283316, 1.622323, 46.15868], [4.190316, 1.284677, 29.157925], [4.190316, 1.284677, 37.371921], [4.190316, 1.284677, 45.585917], [1.623684, 4.529323, 29.730688], [1.623684, 4.529323, 37.944684], [1.623684, 4.529323, 46.15868], [4.530684, 4.191677, 29.157925], [4.530684, 4.191677, 37.371921], [4.530684, 4.191677, 45.585917], [5.436774, 5.77838, 23.28381], [5.436774, 5.77838, 31.497806], [5.436774, 5.77838, 39.711802], [5.436774, 5.77838, 47.925798], [3.284226, 2.87138, 31.497806], [3.284226, 2.87138, 39.711802], [3.284226, 2.87138, 47.925798], [0.0, 0.0, 25.337309], [0.0, 0.0, 33.551305], [0.0, 0.0, 41.765301], [2.907, 2.907, 25.337309], [2.907, 2.907, 33.551305], [2.907, 2.907, 41.765301], [2.907, 2.907, 0.0], [0.0, 0.0, 29.444307], [0.0, 0.0, 37.658303], [0.0, 0.0, 45.872299], [2.907, 2.907, 29.444307], [2.907, 2.907, 37.658303], [2.907, 2.907, 45.872299], [2.946276, 5.752976, 27.390808], [2.946276, 5.752976, 35.604804], [2.946276, 5.752976, 43.8188], [5.774724, 2.845976, 27.390808], [5.774724, 2.845976, 35.604804], [5.774724, 2.845976, 43.8188], [2.867724, 0.061024, 23.28381], [2.867724, 0.061024, 31.497806], [2.867724, 0.061024, 39.711802], [2.867724, 0.061024, 47.925798], [0.039276, 2.968024, 31.497806], [0.039276, 2.968024, 39.711802], [0.039276, 2.968024, 47.925798]]}, "structure_after_relaxing_A": {"symbols": ["O", "O", "O", "O", "O", "O", "O", "O", "O", "O", "O", "O", "O", "O", "O", "O", "O", "O", "O", "O", "O", "O", "O", "O", "O", "O", "O", "O", "O", "O", "O", "O", "O", "Lu", "Lu", "Lu", "Lu", "Lu", "Lu", "Lu", "Lu", "Lu", "Lu", "Lu", "La", "La", "La", "Bi", "Bi", "Bi", "La", "La", "Bi", "Bi", "Bi", "O", "O", "O", "O", "O", "O", "O", "O", "O", "O", "O", "O", "O", "O", "O", "O", "O", "O", "O", "O", "O", "O", "O", "O", "O", "O", "O", "O", "O", "O", "O", "O", "O", "O", "O", "O", "O", "O", "O", "Hf", "Hf", "Hf", "Hf", "Hf", "Hf", "Hf", "Hf", "Hf", "Hf", "Hf", "Hf", "Hf", "Pb", "Pb", "Pb", "Pb", "Pb", "Pb", "Pb", "Pb", "Pb", "Pb", "Pb", "Pb", "Pb"], "cell": [[5.814, 0.0, 0.0], [0.0, 5.814, 0.0], [0.0, 0.0, 49.979297]], "positions": [[1.118747, 1.882682, 49.798518], [1.100758, 1.807043, 7.841919], [1.095979, 1.803686, 16.300918], [3.948005, 1.060655, 8.902169], [3.920568, 1.047662, 17.352007], [1.920282, 4.743819, 49.839772], [1.865995, 4.753345, 8.031511], [1.848785, 4.747738, 16.496765], [4.713242, 4.006957, 9.091762], [4.682209, 4.026921, 17.610311], [0.63244, 0.275848, 2.163694], [0.661427, 0.231857, 10.58355], [0.6404, 0.248273, 19.043798], [2.23554, 3.101935, 2.103282], [2.145017, 3.143782, 10.58355], [2.130707, 3.151486, 19.04912], [1.127063, 1.795121, 4.875276], [1.100758, 1.807043, 13.325182], [0.894898, 1.970997, 21.625644], [4.011359, 1.099141, 3.772629], [3.948005, 1.060655, 12.264931], [3.889454, 1.058556, 20.737779], [1.917362, 4.785349, 4.609783], [1.865995, 4.753345, 13.135589], [1.774842, 4.732277, 21.560813], [4.704468, 4.019627, 3.605222], [4.713242, 4.006957, 12.075338], [4.6662, 4.032541, 20.638135], [5.150935, 5.593146, 6.36194], [5.152573, 5.582143, 14.81697], [3.67774, 2.660102, 6.356474], [3.668983, 2.670218, 14.81697], [3.550358, 2.926673, 23.302289], [0.031061, -0.046347, 0.065757], [0.0, 0.0, 8.46684], [-0.01532, 0.005414, 16.930121], [2.907, 2.907, 8.46684], [2.902756, 2.904495, 16.934679], [-0.000645, -0.028813, 4.257253], [0.0, 0.0, 12.70026], [-0.01454, 0.062065, 21.125958], [2.934627, 2.909309, 4.231278], [2.907, 2.907, 12.70026], [2.835238, 2.874371, 21.182096], [2.947711, 5.567109, 2.165002], [2.948824, 5.569092, 10.58355], [2.936753, 5.551662, 19.031632], [5.724658, 2.644609, 2.048783], [5.735419, 2.728372, 10.58355], [5.730023, 2.757148, 19.132106], [2.86403, 0.245371, 6.355038], [2.865176, 0.244908, 14.81697], [0.080819, 3.058279, 6.343086], [0.078581, 3.085628, 14.81697], [-0.01012, 3.226867, 23.253159], [1.26464, 1.669583, 24.95291], [1.283316, 1.622323, 33.264923], [1.304234, 1.623078, 41.471001], [4.211481, 1.306812, 25.630825], [4.190316, 1.284677, 33.837686], [4.26753, 1.381869, 42.055288], [4.07588, 1.293561, 0.554123], [1.599825, 4.505669, 24.999349], [1.623684, 4.529323, 33.264923], [1.601678, 4.529578, 41.472878], [4.528222, 4.216441, 25.662779], [4.530684, 4.191677, 33.837686], [4.450241, 4.289699, 42.049305], [4.56625, 4.077089, 0.607022], [0.350073, -0.094992, 27.378179], [0.377226, 0.03562, 35.604804], [0.373441, 0.143049, 43.808325], [2.597751, 2.81175, 27.375741], [2.529774, 2.94262, 35.604804], [2.542695, 3.042274, 43.818963], [1.369428, 1.546709, 29.749166], [1.283316, 1.622323, 37.944684], [1.334487, 1.606398, 46.105864], [4.223841, 1.30082, 29.178443], [4.190316, 1.284677, 37.371921], [4.331354, 1.458333, 45.558189], [1.556465, 4.450721, 29.738942], [1.623684, 4.529323, 37.944684], [1.583182, 4.514944, 46.11726], [4.508647, 4.219864, 29.171497], [4.530684, 4.191677, 37.371921], [4.385182, 4.358306, 45.595745], [5.357217, 5.534503, 23.310363], [5.43693, 5.729058, 31.496585], [5.436774, 5.77838, 39.711802], [5.481372, 6.033714, 47.894471], [3.297019, 2.820493, 31.49784], [3.284226, 2.87138, 39.711802], [3.206245, 3.033565, 47.974099], [0.014868, 0.078455, 25.327251], [0.0, 0.0, 33.551305], [-0.003307, -0.007854, 41.758081], [2.919589, 2.947098, 25.325061], [2.907, 2.907, 33.551305], [2.908067, 2.902508, 41.76196], [2.861688, 2.887839, 0.056948], [0.022794, 0.042706, 29.448861], [0.0, 0.0, 37.658303], [-0.000559, -0.041246, 45.859319], [2.909824, 2.944022, 29.44396], [2.907, 2.907, 37.658303], [2.906887, 2.876961, 45.864006], [3.013001, 5.974695, 27.397453], [2.946276, 5.752976, 35.604804], [2.945635, 5.602164, 43.815209], [5.758168, 3.109908, 27.388434], [5.774724, 2.845976, 35.604804], [5.766633, 2.676356, 43.813845], [2.878687, 0.085848, 23.190527], [2.881684, 0.154753, 31.495203], [2.867724, 0.061024, 39.711802], [2.880368, -0.202195, 47.886456], [0.044197, 3.059994, 31.497837], [0.039276, 2.968024, 39.711802], [0.018404, 2.639712, 47.871239]]}}, "run_times": ["r²SCAN relaxation of a strained layer in the DFT code, 4 runs (20 atoms): 58 to 100 s each on 16 vCPUs (AMD EPYC).", "r²SCAN bands and permittivity of a strained layer in the DFT code, 2 runs (20 atoms): 107 to 128 s each on 16 vCPUs (AMD EPYC, Intel Xeon).", "r²SCAN, HSE06, dielectric-dependent hybrid and spin–orbit levels of a strained layer in the DFT code, 2 runs (20 atoms): 195 to 223 s each on 16 vCPUs (AMD EPYC).", "r²SCAN relaxation of the superlattice (120 atoms): 718 s on 16 vCPUs (AMD EPYC)."]}